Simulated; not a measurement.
{"formula": "K2Cu2NpS4", "space_group": "C2/m", "property": "refractive index and optical absorption", "method": {"name": "r²SCAN by independent particles, moved to HSE06's gap, without excitons, local fields, phonons or spin–orbit coupling", "program": "dft", "known_error": "We have no test on magnets, and in our tests on 54 other crystals with direct gaps over 1.2 eV, it missed the refractive index measured below the gap by 3% on average."}, "notes": ["Spin–orbit coupling, which is left out, splits a partly filled f shell, and may change the gap and this spectrum markedly.", "The onsets share the error of HSE06's gap. We have no test on such magnets, and in our tests on four magnetic dioxides of actinides HSE06 missed the measured gap by 0.3 eV on average.", "Coordinates of k are in the reciprocal axes of the conventional cell.", "The remaining notes are on the crystal's structure and ground state.", "A partly filled 5f shell has several states in r²SCAN, and a calculation can end in one that is up to 0.1 eV per atom above the lowest, with another gap and another ranking of the magnetic orders.", "The ground state's moments on neptunium are the spins alone, without the orbital moments that spin–orbit coupling brings. The real moments on neptunium, and their order, may be quite different, or they may vanish.", "r²SCAN puts the filled 5f levels of neptunium too high and the empty ones too low, so the real gap may be much wider than r²SCAN's.", "r²SCAN can choose the wrong magnetic order, or give one to a crystal that really has none."], "caution": "Some of these results are doubtful; see the notes after them.", "values": {"refractive_index_at_long_wavelengths": 2.44, "electronic_permittivity": 5.96, "refractive_index_at_589_nm": 2.97, "refractive_index_at_589_nm_by_polarisation": {"nearly perpendicular to the ab plane": 2.41, "along b": 2.89, "at 5° from a": 3.52}, "birefringence_at_long_wavelengths": 0.431, "birefringence_at_589_nm": 1.11, "abbe_number": null, "onset_of_direct_absorption_at_1_per_μm_eV": 1.7, "onset_above_band_gap_eV": 0.23, "onset_of_direct_absorption_at_10_per_μm_eV": 2.37, "direct_absorption_at_589_nm_per_μm": 4.1, "efficiency_of_an_ideal_solar_cell_0.5_μm_thick_by_direct_absorption_percent": 22.1}, "structure": {"cell": {"a": 14.307, "b": 3.946, "c": 7.553, "beta": 109.97}, "sites": [["K", "4i", 0.1361, 0, 0.5631], ["Cu", "4i", 0.3186, 0, 0.0135], ["Np", "2a", 0, 0, 0], ["S", "4i", 0.1997, 0, 0.1716], ["S", "4i", 0.478, 0, 0.2329]], "relaxed_in": "r²SCAN", "starting_structure": "a calculated one from the Alexandria database"}, "ground_state": {"method": "r²SCAN", "program": "dft", "energy_above_hull_meV_per_atom": 0, "magnetic_order": "ferromagnetic", "kind_of_order_is_decided_in_this_method": false}, "notes_on_the_results": {"notes": ["Every transition is moved up by 0.96 eV, which makes the least direct gap 1.69 eV, as in HSE06. The band gap in HSE06 is 1.48 eV, and without phonons nothing is absorbed between the two.", "The transition across r²SCAN's least direct gap, at the zone-boundary point k = (1, 0, 0), is weak: its Kane energy 2|p|²/m is 0.11 eV, as a mean over polarisations. The first transition at that point whose mean Kane energy is 1 eV or more lies 3.01 eV higher.", "Some polarisation reaches 1 per μm at 1.69 eV, and at 2.10 eV all of them do, a spread of 0.42 eV. The first polarisation lies along b and the last nearly perpendicular to the ab plane, 90° apart. In between, the strongest absorption falls back to 1.4 per μm, at 2.00 eV.", "Up to 9 eV, the mean ε₂, smoothed by 0.1 eV, has peaks of 3.7 at 2.6 eV, 4.2 at 4.1 eV and 4.9 at 6.2 eV.", "Light of 589 nm lies above the direct gap, so the index there is the real part of a complex one, which we haven't tested and which can change fast with the wavelength. The mean index rises by 0.0402 from 656 to 486 nm, for an Abbe number of 49.2, which doesn't count, since the crystal absorbs at or near those wavelengths.", "Sunlight (AM1.5G) offers 29.8 mA/cm² above the band gap of 1.48 eV, of which a film 500 nm thick on a mirror, with no reflection at its front, absorbs 20.5 by direct transitions. With only the radiative loss of a perfect absorber with that gap, a film's efficiency would be 22.1%. That is as uncertain as the absorption near the edge.", "The shift exceeds the gap that it corrects, so the strength of the absorption near the edge is uncertain. Where that absorption is strong, the index is uncertain too, even at long wavelengths. In a magnet one shift for all transitions is crude, and those within an ion's own shell, which colour many such crystals, are missing. With Np, spin–orbit coupling could lower the edge by anything from almost nothing to about 1.2 eV, and no value from this spectrum is corrected for that. If p, d or f levels of Np form a band edge, spin–orbit coupling mixes them, which can brighten a weak or forbidden transition, though not one that parity forbids, and can shrink the spread between polarisations. r²SCAN misplaces the f levels of Np, so the transitions from or to them are unreliable.", "The remaining notes are on the crystal's structure and ground state.", "The magnetic order is undecided, since the lowest states are too close to rank with confidence."]}, "run_times": {"this_property": ["HSE06 single point with band energies, 2 runs (9 atoms, 36 k-points, bands at 4 k-points, spin-polarised): 3.8 to 4.3 min each on 16 vCPUs (Intel Xeon).", "PBEsol+U single point, 2 runs (9 atoms, 16 k-points, spin-polarised): 13 to 88 s each on 4 vCPUs (Intel Xeon).", "PBEsol+U search for the lowest filling of the orbitals (9 atoms, 16 k-points, spin-polarised, light settings): 65 s on 4 vCPUs (Intel Xeon).", "r²SCAN single point with independent-particle optics, 2 runs (9 atoms, 240 k-points, spin-polarised): 72 s (1 k-point for the optics, 26 empty bands) and 8.0 min (50 empty bands, k·p interpolation between the k-points) on 16 vCPUs (Intel Xeon).", "Together these used 4.8 vCPU-hours."]}}